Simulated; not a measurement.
{"material": "amorphous Al₀.₇Ga₀.₃O₁.₅ on 4H-SiC", "family": "amorphous insulators on GaN and silicon carbide", "design": {"channel": "4H-SiC", "host": "Al", "guest": "Ga", "share": 0.3, "nitrogen": 0}, "what": "one periodic stack of amorphous Al₀.₇Ga₀.₃O₁.₅ and 4H-SiC(0001), with two interfaces", "formula": "Al32Ga14C120H24O81Si120", "method": "Quenched from the melt with the learned potential PET-MAD, and partly relaxed in r²SCAN with the channel's inner planes held. The barriers use this stack's line-up, HSE06 edges for the channel, and dielectric-dependent PBE0 edges for the vibrating glass. The channel is two mirrored halves, whose backs are capped with hydrogen and face each other across a gap.", "check_against_measurements": {"summary": "Barriers for holes were compared with 18 photoemission values from three groups, mostly of simple oxides on GaN. A change of insulator within one group's values was 0.63 eV off, against 1.03 eV for predicting no change, but among the metal oxides alone it was hardly better than predicting no change. Barriers for electrons failed the same check (1.6 eV off, no better than no change), and oxynitrides, the interface's own dipole and the other properties are unchecked.", "properties": {"barrier for holes": {"bar": "missed, with an error in a change of 0.63 eV, where 0.5 was allowed and predicting no change gives 1.03", "least_change_taken_as_resolved": "0.65 eV"}}, "failed": {"barrier for electrons": "an error in a change of 1.63 eV, against a bar of 0.50 and 1.60 for predicting no change"}}, "known_limit": "Against 12 measured cases on GaN and SiC, ten of this method's conduction edges were within about 0.8 eV, as often high as low. MgO's was about 3 eV too low, and that of an oxide of Al and Ti 1.5 eV too high. So a change in the barrier for electrons between insulators was no better than predicting none.", "caveats": ["By our own rule, a cell is partly crystallised if its cations' strongest Bragg peak is over half a perfect crystal's. Glassy ones have 0.15 to 0.4 of it, and some lie between.", "The hybrid's gaps of these glasses can miss those of real films by about 2 eV either way. Silica's is 9.9 eV against a measured 8.9 (Afanas'ev and Stesmans, 2000), and MgO's barriers on GaN are 2.3 eV for holes and 0.1 for electrons, against a measured 1.2 and 2.8 (Supardan and colleagues, 2019)."], "against_photoemission": "This very pair wasn't compared. In the check's Al₂O₃ on 4H-SiC, the insulator's conduction edge over the channel's valence edge is 0.82 eV below one group's measured value, and the barrier for holes is 0.71 eV above one group's measured value. This design may miss by another amount.", "quench_ps": 13.8, "partly_crystallised": false, "strongest_bragg_peak_of_the_cations": 0.339, "barriers_ev": {"electrons": 0.084, "holes": 2.986}, "r2scan_gap_at_one_k_point_ev": 2.062, "largest_force_left_ev_angstrom": 0.104, "structure_from_learned_potential": {"lattice_angstrom": [[9.228, 5.328, 0.0], [-9.228, 5.328, 0.0], [0.0, 0.0, 44.853]], "sites_fractional": [["Si", 0.004, 0.506, 0.6115], ["Si", 0.169, 0.8376, 0.6098], ["Si", 0.0056, 0.0053, 0.6098], ["Si", 0.1713, 0.3313, 0.6136], ["Si", 0.3331, 0.6692, 0.6114], ["Si", 0.3409, 0.1712, 0.6109], ["Si", 0.5028, 0.5038, 0.6109], ["Si", 0.6734, 0.836, 0.6108], ["Si", 0.505, 0.0018, 0.6117], ["Si", 0.6738, 0.3393, 0.6117], ["Si", 0.8391, 0.674, 0.6081], ["Si", 0.8342, 0.1682, 0.612], ["C", 0.1692, 0.6701, 0.5966], ["C", 0.3384, 0.0025, 0.5973], ["C", 0.172, 0.1693, 0.5969], ["C", 0.3334, 0.5015, 0.5982], ["C", 0.5039, 0.8337, 0.5978], ["C", 0.5063, 0.3384, 0.5973], ["C", 0.6692, 0.6698, 0.5963], ["C", 0.837, 0.0039, 0.5972], ["C", 0.6699, 0.1702, 0.5977], ["C", 0.8381, 0.5044, 0.5965], ["C", 0.005, 0.8401, 0.5955], ["C", 0.0035, 0.3357, 0.5993], ["Si", 0.1669, 0.6669, 0.5547], ["Si", 0.3344, 0.0005, 0.5551], ["Si", 0.1677, 0.1674, 0.555], ["Si", 0.3327, 0.4998, 0.5555], ["Si", 0.5005, 0.833, 0.5552], ["Si", 0.5013, 0.3343, 0.5552], ["Si", 0.6664, 0.667, 0.5545], ["Si", 0.8337, 0.0007, 0.5548], ["Si", 0.6672, 0.1674, 0.5553], ["Si", 0.8339, 0.5002, 0.5547], ["Si", 0.0011, 0.8348, 0.5541], ["Si", 0.0007, 0.3337, 0.5559], ["C", 0.1667, 0.5, 0.5409], ["C", 0.3333, 0.8333, 0.5409], ["C", 0.1667, 1.0, 0.5409], ["C", 0.3333, 0.3333, 0.5409], ["C", 0.5, 0.6667, 0.5409], ["C", 0.5, 0.1667, 0.5409], ["C", 0.6667, 0.5, 0.5409], ["C", 0.8333, 0.8333, 0.5409], ["C", 0.6667, 1.0, 0.5409], ["C", 0.8333, 0.3333, 0.5409], ["C", 0.0, 0.6667, 0.5409], ["C", 0.0, 0.1667, 0.5409], ["Si", 0.1667, 0.5, 0.4987], ["Si", 0.3333, 0.8333, 0.4987], ["Si", 0.1667, 1.0, 0.4987], ["Si", 0.3333, 0.3333, 0.4987], ["Si", 0.5, 0.6667, 0.4987], ["Si", 0.5, 0.1667, 0.4987], ["Si", 0.6667, 0.5, 0.4987], ["Si", 0.8333, 0.8333, 0.4987], ["Si", 0.6667, 1.0, 0.4987], ["Si", 0.8333, 0.3333, 0.4987], ["Si", 0.0, 0.6667, 0.4987], ["Si", 0.0, 0.1667, 0.4987], ["C", 0.1667, 0.6667, 0.4846], ["C", 0.3333, 0.0, 0.4846], ["C", 0.1667, 0.1667, 0.4846], ["C", 0.3333, 0.5, 0.4846], ["C", 0.5, 0.8333, 0.4846], ["C", 0.5, 0.3333, 0.4846], ["C", 0.6667, 0.6667, 0.4846], ["C", 0.8333, 0.0, 0.4846], ["C", 0.6667, 0.1667, 0.4846], ["C", 0.8333, 0.5, 0.4846], ["C", 0.0, 0.8333, 0.4846], ["C", 0.0, 0.3333, 0.4846], ["Si", 0.1667, 0.6667, 0.4426], ["Si", 0.3333, 0.0, 0.4426], ["Si", 0.1667, 0.1667, 0.4426], ["Si", 0.3333, 0.5, 0.4426], ["Si", 0.5, 0.8333, 0.4426], ["Si", 0.5, 0.3333, 0.4426], ["Si", 0.6667, 0.6667, 0.4426], ["Si", 0.8333, 0.0, 0.4426], ["Si", 0.6667, 0.1667, 0.4426], ["Si", 0.8333, 0.5, 0.4426], ["Si", 0.0, 0.8333, 0.4426], ["Si", 0.0, 0.3333, 0.4426], ["C", 1.0, 0.5, 0.4287], ["C", 0.1667, 0.8333, 0.4287], ["C", 0.0, 0.0, 0.4287], ["C", 0.1667, 0.3333, 0.4287], ["C", 0.3333, 0.6667, 0.4287], ["C", 0.3333, 0.1667, 0.4287], ["C", 0.5, 0.5, 0.4287], ["C", 0.6667, 0.8333, 0.4287], ["C", 0.5, 1.0, 0.4287], ["C", 0.6667, 0.3333, 0.4287], ["C", 0.8333, 0.6667, 0.4287], ["C", 0.8333, 0.1667, 0.4287], ["Si", 1.0, 0.5, 0.3864], ["Si", 0.1667, 0.8333, 0.3864], ["Si", 0.0, 0.0, 0.3864], ["Si", 0.1667, 0.3333, 0.3864], ["Si", 0.3333, 0.6667, 0.3864], ["Si", 0.3333, 0.1667, 0.3864], ["Si", 0.5, 0.5, 0.3864], ["Si", 0.6667, 0.8333, 0.3864], ["Si", 0.5, 1.0, 0.3864], ["Si", 0.6667, 0.3333, 0.3864], ["Si", 0.8333, 0.6667, 0.3864], ["Si", 0.8333, 0.1667, 0.3864], ["C", 0.1667, 0.6667, 0.3724], ["C", 0.3333, 0.0, 0.3724], ["C", 0.1667, 0.1667, 0.3724], ["C", 0.3333, 0.5, 0.3724], ["C", 0.5, 0.8333, 0.3724], ["C", 0.5, 0.3333, 0.3724], ["C", 0.6667, 0.6667, 0.3724], ["C", 0.8333, 0.0, 0.3724], ["C", 0.6667, 0.1667, 0.3724], ["C", 0.8333, 0.5, 0.3724], ["C", 0.0, 0.8333, 0.3724], ["C", 0.0, 0.3333, 0.3724], ["H", 0.1667, 0.6667, 0.3485], ["H", 0.3333, 0.0, 0.3485], ["H", 0.1667, 0.1667, 0.3485], ["H", 0.3333, 0.5, 0.3485], ["H", 0.5, 0.8333, 0.3485], ["H", 0.5, 0.3333, 0.3485], ["H", 0.6667, 0.6667, 0.3485], ["H", 0.8333, 0.0, 0.3485], ["H", 0.6667, 0.1667, 0.3485], ["H", 0.8333, 0.5, 0.3485], ["H", 0.0, 0.8333, 0.3485], ["H", 0.0, 0.3333, 0.3485], ["Si", 0.9945, 0.5091, 0.9968], ["Si", 0.164, 0.8415, 0.9984], ["Si", 0.0008, 0.0095, 0.0012], ["Si", 0.1603, 0.3375, 0.9974], ["Si", 0.3381, 0.6722, 0.9974], ["Si", 0.3313, 0.1709, 0.9999], ["Si", 0.4983, 0.5019, 0.0003], ["Si", 0.6694, 0.8394, 0.0008], ["Si", 0.4983, 0.0059, 0.0003], ["Si", 0.6628, 0.3382, 0.0011], ["Si", 0.8327, 0.6767, 0.9988], ["Si", 0.8281, 0.1726, 0.0006], ["C", 0.1668, 0.6723, 0.0106], ["C", 0.3297, 0.0035, 0.014], ["C", 0.1668, 0.1744, 0.0135], ["C", 0.3292, 0.5019, 0.0129], ["C", 0.5013, 0.8387, 0.0134], ["C", 0.4965, 0.3355, 0.0145], ["C", 0.6662, 0.6712, 0.0143], ["C", 0.833, 0.0067, 0.0143], ["C", 0.6644, 0.172, 0.015], ["C", 0.8312, 0.5078, 0.013], ["C", 0.9988, 0.84, 0.0141], ["C", 0.9968, 0.3417, 0.0126], ["Si", 0.1667, 0.6673, 0.0547], ["Si", 0.3323, 0.0002, 0.0559], ["Si", 0.1671, 0.1684, 0.0559], ["Si", 0.332, 0.5, 0.0553], ["Si", 0.5, 0.8338, 0.0558], ["Si", 0.4991, 0.3334, 0.0563], ["Si", 0.6669, 0.6673, 0.0561], ["Si", 0.8331, 0.0009, 0.0564], ["Si", 0.6664, 0.1675, 0.0564], ["Si", 0.8334, 0.5016, 0.0556], ["Si", 0.9999, 0.8343, 0.056], ["Si", 0.9999, 0.3358, 0.0553], ["C", 0.1667, 0.5, 0.07], ["C", 0.3333, 0.8333, 0.07], ["C", 0.1667, 1.0, 0.07], ["C", 0.3333, 0.3333, 0.07], ["C", 0.5, 0.6667, 0.07], ["C", 0.5, 0.1667, 0.07], ["C", 0.6667, 0.5, 0.07], ["C", 0.8333, 0.8333, 0.07], ["C", 0.6667, 1.0, 0.07], ["C", 0.8333, 0.3333, 0.07], ["C", 0.0, 0.6667, 0.07], ["C", 0.0, 0.1667, 0.07], ["Si", 0.1667, 0.5, 0.1123], ["Si", 0.3333, 0.8333, 0.1123], ["Si", 0.1667, 1.0, 0.1123], ["Si", 0.3333, 0.3333, 0.1123], ["Si", 0.5, 0.6667, 0.1123], ["Si", 0.5, 0.1667, 0.1123], ["Si", 0.6667, 0.5, 0.1123], ["Si", 0.8333, 0.8333, 0.1123], ["Si", 0.6667, 1.0, 0.1123], ["Si", 0.8333, 0.3333, 0.1123], ["Si", 0.0, 0.6667, 0.1123], ["Si", 0.0, 0.1667, 0.1123], ["C", 0.1667, 0.6667, 0.1263], ["C", 0.3333, 0.0, 0.1263], ["C", 0.1667, 0.1667, 0.1263], ["C", 0.3333, 0.5, 0.1263], ["C", 0.5, 0.8333, 0.1263], ["C", 0.5, 0.3333, 0.1263], ["C", 0.6667, 0.6667, 0.1263], ["C", 0.8333, 0.0, 0.1263], ["C", 0.6667, 0.1667, 0.1263], ["C", 0.8333, 0.5, 0.1263], ["C", 0.0, 0.8333, 0.1263], ["C", 0.0, 0.3333, 0.1263], ["Si", 0.1667, 0.6667, 0.1684], ["Si", 0.3333, 0.0, 0.1684], ["Si", 0.1667, 0.1667, 0.1684], ["Si", 0.3333, 0.5, 0.1684], ["Si", 0.5, 0.8333, 0.1684], ["Si", 0.5, 0.3333, 0.1684], ["Si", 0.6667, 0.6667, 0.1684], ["Si", 0.8333, 0.0, 0.1684], ["Si", 0.6667, 0.1667, 0.1684], ["Si", 0.8333, 0.5, 0.1684], ["Si", 0.0, 0.8333, 0.1684], ["Si", 0.0, 0.3333, 0.1684], ["C", 1.0, 0.5, 0.1823], ["C", 0.1667, 0.8333, 0.1823], ["C", 0.0, 0.0, 0.1823], ["C", 0.1667, 0.3333, 0.1823], ["C", 0.3333, 0.6667, 0.1823], ["C", 0.3333, 0.1667, 0.1823], ["C", 0.5, 0.5, 0.1823], ["C", 0.6667, 0.8333, 0.1823], ["C", 0.5, 1.0, 0.1823], ["C", 0.6667, 0.3333, 0.1823], ["C", 0.8333, 0.6667, 0.1823], ["C", 0.8333, 0.1667, 0.1823], ["Si", 1.0, 0.5, 0.2245], ["Si", 0.1667, 0.8333, 0.2245], ["Si", 0.0, 0.0, 0.2245], ["Si", 0.1667, 0.3333, 0.2245], ["Si", 0.3333, 0.6667, 0.2245], ["Si", 0.3333, 0.1667, 0.2245], ["Si", 0.5, 0.5, 0.2245], ["Si", 0.6667, 0.8333, 0.2245], ["Si", 0.5, 1.0, 0.2245], ["Si", 0.6667, 0.3333, 0.2245], ["Si", 0.8333, 0.6667, 0.2245], ["Si", 0.8333, 0.1667, 0.2245], ["C", 0.1667, 0.6667, 0.2386], ["C", 0.3333, 0.0, 0.2386], ["C", 0.1667, 0.1667, 0.2386], ["C", 0.3333, 0.5, 0.2386], ["C", 0.5, 0.8333, 0.2386], ["C", 0.5, 0.3333, 0.2386], ["C", 0.6667, 0.6667, 0.2386], ["C", 0.8333, 0.0, 0.2386], ["C", 0.6667, 0.1667, 0.2386], ["C", 0.8333, 0.5, 0.2386], ["C", 0.0, 0.8333, 0.2386], ["C", 0.0, 0.3333, 0.2386], ["H", 0.1667, 0.6667, 0.2625], ["H", 0.3333, 0.0, 0.2625], ["H", 0.1667, 0.1667, 0.2625], ["H", 0.3333, 0.5, 0.2625], ["H", 0.5, 0.8333, 0.2625], ["H", 0.5, 0.3333, 0.2625], ["H", 0.6667, 0.6667, 0.2625], ["H", 0.8333, 0.0, 0.2625], ["H", 0.6667, 0.1667, 0.2625], ["H", 0.8333, 0.5, 0.2625], ["H", 0.0, 0.8333, 0.2625], ["H", 0.0, 0.3333, 0.2625], ["Ga", 0.1738, 0.0191, 0.9351], ["O", 0.5246, 0.7367, 0.6978], ["O", 0.5096, 0.1541, 0.7152], ["O", 0.1632, 0.1445, 0.9028], ["O", 0.3712, 0.6781, 0.9618], ["O", 0.0662, 0.4727, 0.8648], ["Ga", 0.2506, 0.2165, 0.6733], ["Al", 0.0447, 0.8787, 0.6715], ["O", 0.8435, 0.5355, 0.9088], ["Al", 0.8308, 0.8579, 0.7775], ["Al", 0.1479, 0.3632, 0.8445], ["O", 0.7381, 0.6407, 0.7871], ["O", 0.47, 0.3596, 0.8119], ["Ga", 0.1433, 0.6428, 0.8154], ["O", 0.1456, 0.8473, 0.9619], ["O", 0.5975, 0.9528, 0.7602], ["O", 0.8768, 0.2298, 0.8004], ["Al", 0.3199, 0.2421, 0.8787], ["Al", 0.7388, 0.0377, 0.7914], ["O", 0.8238, 0.1728, 0.9641], ["Al", 0.5148, 0.7696, 0.8915], ["O", 0.3156, 0.8364, 0.6926], ["Al", 0.9965, 0.7082, 0.9348], ["Al", 0.7328, 0.798, 0.844], ["Al", 0.981, 0.0557, 0.8837], ["Ga", 0.966, 0.5334, 0.7173], ["O", 0.5409, 0.9275, 0.9111], ["Ga", 0.8177, 0.529, 0.6661], ["O", 0.1283, 0.3325, 0.7513], ["O", 0.1501, 0.76, 0.846], ["O", 0.0027, 0.0023, 0.6474], ["Al", 0.859, 0.0103, 0.6726], ["O", 0.5183, 0.3886, 0.7484], ["O", 0.1486, 0.7491, 0.9089], ["O", 0.9054, 0.2939, 0.9137], ["Al", 0.7967, 0.2074, 0.6864], ["O", 0.1765, 0.3128, 0.6497], ["Al", 0.9735, 0.2083, 0.9412], ["O", 0.5165, 0.9991, 0.6477], ["O", 0.3167, 0.7469, 0.7922], ["O", 0.7447, 0.8838, 0.8082], ["O", 0.2718, 0.3278, 0.7072], ["O", 0.1963, 0.0242, 0.6936], ["O", 0.4983, 0.0209, 0.9648], ["O", 0.5037, 0.5124, 0.6471], ["O", 0.304, 0.9978, 0.8033], ["O", 0.6407, 0.2163, 0.9183], ["Ga", 0.4326, 0.9407, 0.7809], ["Al", 0.7093, 0.0958, 0.9111], ["Al", 0.8515, 0.8738, 0.9426], ["O", 0.3135, 0.3929, 0.8603], ["Ga", 0.8043, 0.3821, 0.9359], ["O", 0.7049, 0.5817, 0.6937], ["Ga", 0.6401, 0.8792, 0.727], ["O", 0.7956, 0.3596, 0.7065], ["Al", 0.5177, 0.6615, 0.9481], ["O", 0.9663, 0.557, 0.797], ["O", 0.731, 0.1278, 0.8712], ["O", 0.5865, 0.0322, 0.8116], ["O", 0.8471, 0.7036, 0.9618], ["O", 0.1448, 0.2456, 0.8124], ["O", 0.7017, 0.0125, 0.6955], ["O", 0.263, 0.1171, 0.8474], ["O", 0.9978, 0.0213, 0.9642], ["Al", 0.4924, 0.1575, 0.9441], ["O", 0.8936, 0.6277, 0.7398], ["O", 0.3351, 0.1658, 0.9627], ["Al", 0.4982, 0.4768, 0.8452], ["O", 0.4053, 0.5193, 0.7653], ["O", 0.8485, 0.69, 0.6444], ["O", 0.8268, 0.1487, 0.649], ["O", 0.8973, 0.8784, 0.6935], ["Al", 0.2713, 0.9558, 0.842], ["O", 0.3464, 0.0434, 0.9167], ["Ga", 0.1882, 0.9808, 0.7694], ["O", 0.5075, 0.5103, 0.9645], ["Ga", 0.4744, 0.8481, 0.6723], ["O", 0.1195, 0.5194, 0.7042], ["O", 0.6002, 0.8415, 0.8576], ["O", 0.7158, 0.3346, 0.771], ["Ga", 0.7211, 0.4771, 0.8755], ["O", 0.3338, 0.7115, 0.8857], ["O", 0.1328, 0.3196, 0.9612], ["Al", 0.1132, 0.3487, 0.712], ["O", 0.1528, 0.8298, 0.6465], ["O", 0.9863, 0.8669, 0.9196], ["O", 0.7004, 0.3526, 0.6482], ["O", 0.7404, 0.7913, 0.742], ["O", 0.6486, 0.3303, 0.9646], ["O", 0.5149, 0.3579, 0.8754], ["Al", 0.2911, 0.2087, 0.8109], ["O", 0.3205, 0.6839, 0.6485], ["Al", 0.1518, 0.6482, 0.8787], ["Al", 0.3552, 0.8893, 0.9032], ["Ga", 0.6093, 0.6586, 0.672], ["O", 0.6884, 0.8394, 0.6486], ["O", 0.188, 0.4981, 0.8156], ["O", 0.0082, 0.528, 0.6482], ["Ga", 0.8084, 0.3583, 0.8064], ["O", 0.8982, 0.9104, 0.8604], ["O", 0.2532, 0.1759, 0.7697], ["O", 0.5099, 0.6097, 0.818], ["Al", 0.3237, 0.344, 0.7463], ["O", 0.0026, 0.6859, 0.6892], ["O", 0.3032, 0.9353, 0.7479], ["O", 0.8629, 0.037, 0.9174], ["O", 0.6874, 0.61, 0.8538], ["O", 0.8963, 0.0483, 0.769], ["O", 0.3521, 0.1767, 0.6468], ["Al", 0.1646, 0.6815, 0.6703], ["O", 0.006, 0.2173, 0.8649], ["O", 0.9594, 0.2021, 0.6962], ["O", 0.4132, 0.9706, 0.8637], ["O", 0.5745, 0.6771, 0.9119], ["O", 0.6814, 0.8291, 0.9633], ["O", 0.9982, 0.8481, 0.7781], ["Al", 0.5525, 0.5022, 0.7831], ["Al", 0.5832, 0.9987, 0.8506], ["Al", 0.8245, 0.7242, 0.7172], ["O", 0.9707, 0.5229, 0.9596], ["Al", 0.6189, 0.3036, 0.7373], ["O", 0.7949, 0.3825, 0.8482], ["Al", 0.8985, 0.6505, 0.7781], ["Al", 0.8969, 0.3031, 0.8721], ["Ga", 0.3641, 0.602, 0.7964], ["Al", 0.0284, 0.2241, 0.7819], ["Al", 0.3408, 0.0, 0.7094]]}, "structure_after_r2scan": {"lattice_angstrom": [[9.228, 5.328, 0.0], [-9.228, 5.328, 0.0], [0.0, 0.0, 44.853]], "sites_fractional": [["Si", 0.0043, 0.5027, 0.6109], ["Si", 0.1685, 0.8351, 0.6093], ["Si", 0.0052, 0.0026, 0.6101], ["Si", 0.1709, 0.3283, 0.614], ["Si", 0.3333, 0.6666, 0.6109], ["Si", 0.3401, 0.168, 0.611], ["Si", 0.5016, 0.5004, 0.6107], ["Si", 0.6726, 0.8327, 0.6109], ["Si", 0.504, 0.9984, 0.6123], ["Si", 0.6731, 0.3369, 0.6117], ["Si", 0.8391, 0.6722, 0.608], ["Si", 0.8327, 0.1649, 0.613], ["C", 0.1692, 0.668, 0.5964], ["C", 0.3381, 0.0, 0.5974], ["C", 0.1713, 0.1666, 0.597], ["C", 0.3326, 0.4988, 0.5981], ["C", 0.5039, 0.8316, 0.5978], ["C", 0.5052, 0.3353, 0.5973], ["C", 0.6689, 0.6671, 0.5963], ["C", 0.8367, 0.0016, 0.5977], ["C", 0.6689, 0.1674, 0.5982], ["C", 0.838, 0.5025, 0.5965], ["C", 0.0046, 0.8381, 0.5955], ["C", 0.0025, 0.3321, 0.5997], ["Si", 0.167, 0.6666, 0.5546], ["Si", 0.3344, 0.0001, 0.5551], ["Si", 0.1675, 0.1668, 0.555], ["Si", 0.3324, 0.4993, 0.5554], ["Si", 0.5006, 0.8327, 0.5552], ["Si", 0.5011, 0.3336, 0.5551], ["Si", 0.6664, 0.6666, 0.5545], ["Si", 0.8337, 0.0005, 0.5551], ["Si", 0.6669, 0.1668, 0.5555], ["Si", 0.8339, 0.5, 0.5546], ["Si", 0.0011, 0.8347, 0.554], ["Si", 0.0004, 0.3328, 0.556], ["C", 0.1667, 0.5, 0.5409], ["C", 0.3333, 0.8333, 0.5409], ["C", 0.1667, 1.0, 0.5409], ["C", 0.3333, 0.3333, 0.5409], ["C", 0.5, 0.6667, 0.5409], ["C", 0.5, 0.1667, 0.5409], ["C", 0.6667, 0.5, 0.5409], ["C", 0.8333, 0.8333, 0.5409], ["C", 0.6667, 1.0, 0.5409], ["C", 0.8333, 0.3333, 0.5409], ["C", 0.0, 0.6667, 0.5409], ["C", 0.0, 0.1667, 0.5409], ["Si", 0.1667, 0.5, 0.4987], ["Si", 0.3333, 0.8333, 0.4987], ["Si", 0.1667, 1.0, 0.4987], ["Si", 0.3333, 0.3333, 0.4987], ["Si", 0.5, 0.6667, 0.4987], ["Si", 0.5, 0.1667, 0.4987], ["Si", 0.6667, 0.5, 0.4987], ["Si", 0.8333, 0.8333, 0.4987], ["Si", 0.6667, 1.0, 0.4987], ["Si", 0.8333, 0.3333, 0.4987], ["Si", 0.0, 0.6667, 0.4987], ["Si", 0.0, 0.1667, 0.4987], ["C", 0.1667, 0.6667, 0.4846], ["C", 0.3333, 0.0, 0.4846], ["C", 0.1667, 0.1667, 0.4846], ["C", 0.3333, 0.5, 0.4846], ["C", 0.5, 0.8333, 0.4846], ["C", 0.5, 0.3333, 0.4846], ["C", 0.6667, 0.6667, 0.4846], ["C", 0.8333, 0.0, 0.4846], ["C", 0.6667, 0.1667, 0.4846], ["C", 0.8333, 0.5, 0.4846], ["C", 0.0, 0.8333, 0.4846], ["C", 0.0, 0.3333, 0.4846], ["Si", 0.1667, 0.6667, 0.4426], ["Si", 0.3333, 0.0, 0.4426], ["Si", 0.1667, 0.1667, 0.4426], ["Si", 0.3333, 0.5, 0.4426], ["Si", 0.5, 0.8333, 0.4426], ["Si", 0.5, 0.3333, 0.4426], ["Si", 0.6667, 0.6667, 0.4426], ["Si", 0.8333, 0.0, 0.4426], ["Si", 0.6667, 0.1667, 0.4426], ["Si", 0.8333, 0.5, 0.4426], ["Si", 0.0, 0.8333, 0.4426], ["Si", 0.0, 0.3333, 0.4426], ["C", 1.0, 0.5, 0.4287], ["C", 0.1667, 0.8333, 0.4287], ["C", 0.0, 0.0, 0.4287], ["C", 0.1667, 0.3333, 0.4287], ["C", 0.3333, 0.6667, 0.4287], ["C", 0.3333, 0.1667, 0.4287], ["C", 0.5, 0.5, 0.4287], ["C", 0.6667, 0.8333, 0.4287], ["C", 0.5, 1.0, 0.4287], ["C", 0.6667, 0.3333, 0.4287], ["C", 0.8333, 0.6667, 0.4287], ["C", 0.8333, 0.1667, 0.4287], ["Si", 1.0, 0.5, 0.3864], ["Si", 0.1667, 0.8333, 0.3864], ["Si", 0.0, 0.0, 0.3864], ["Si", 0.1667, 0.3333, 0.3864], ["Si", 0.3333, 0.6667, 0.3864], ["Si", 0.3333, 0.1667, 0.3864], ["Si", 0.5, 0.5, 0.3864], ["Si", 0.6667, 0.8333, 0.3864], ["Si", 0.5, 1.0, 0.3864], ["Si", 0.6667, 0.3333, 0.3864], ["Si", 0.8333, 0.6667, 0.3864], ["Si", 0.8333, 0.1667, 0.3864], ["C", 0.1667, 0.6667, 0.3724], ["C", 0.3333, 0.0, 0.3724], ["C", 0.1667, 0.1667, 0.3724], ["C", 0.3333, 0.5, 0.3724], ["C", 0.5, 0.8333, 0.3724], ["C", 0.5, 0.3333, 0.3724], ["C", 0.6667, 0.6667, 0.3724], ["C", 0.8333, 0.0, 0.3724], ["C", 0.6667, 0.1667, 0.3724], ["C", 0.8333, 0.5, 0.3724], ["C", 0.0, 0.8333, 0.3724], ["C", 0.0, 0.3333, 0.3724], ["H", 0.1667, 0.6667, 0.3485], ["H", 0.3333, 0.0, 0.3485], ["H", 0.1667, 0.1667, 0.3485], ["H", 0.3333, 0.5, 0.3485], ["H", 0.5, 0.8333, 0.3485], ["H", 0.5, 0.3333, 0.3485], ["H", 0.6667, 0.6667, 0.3485], ["H", 0.8333, 0.0, 0.3485], ["H", 0.6667, 0.1667, 0.3485], ["H", 0.8333, 0.5, 0.3485], ["H", 0.0, 0.8333, 0.3485], ["H", 0.0, 0.3333, 0.3485], ["Si", 0.993, 0.5017, 0.9974], ["Si", 0.1622, 0.8344, 0.999], ["Si", 0.9979, 0.0024, 0.0013], ["Si", 0.1584, 0.3302, 0.9976], ["Si", 0.3365, 0.6657, 0.9978], ["Si", 0.3296, 0.1639, 0.9998], ["Si", 0.4955, 0.4946, 0.0009], ["Si", 0.6672, 0.8327, 0.0015], ["Si", 0.4961, 0.9987, 0.0006], ["Si", 0.6607, 0.3311, 0.0011], ["Si", 0.8296, 0.6683, 0.9995], ["Si", 0.8259, 0.1653, 0.0012], ["C", 0.1653, 0.6663, 0.0108], ["C", 0.3281, 0.9975, 0.0142], ["C", 0.165, 0.1677, 0.0133], ["C", 0.327, 0.4958, 0.0131], ["C", 0.4994, 0.833, 0.0137], ["C", 0.4948, 0.3292, 0.0145], ["C", 0.6638, 0.6646, 0.0147], ["C", 0.8313, 0.0006, 0.0147], ["C", 0.6624, 0.1658, 0.0151], ["C", 0.8293, 0.5009, 0.0131], ["C", 0.9967, 0.834, 0.0141], ["C", 0.9952, 0.3355, 0.0128], ["Si", 0.1666, 0.6662, 0.0548], ["Si", 0.3319, 0.9993, 0.056], ["Si", 0.1669, 0.1672, 0.0558], ["Si", 0.3313, 0.4988, 0.0554], ["Si", 0.4998, 0.833, 0.0559], ["Si", 0.4987, 0.3322, 0.0563], ["Si", 0.6664, 0.6661, 0.0563], ["Si", 0.8328, 0.9999, 0.0565], ["Si", 0.666, 0.1665, 0.0565], ["Si", 0.8327, 0.5002, 0.0557], ["Si", 0.9995, 0.8335, 0.0561], ["Si", 0.9996, 0.3347, 0.0554], ["C", 0.1667, 0.5, 0.07], ["C", 0.3333, 0.8333, 0.07], ["C", 0.1667, 1.0, 0.07], ["C", 0.3333, 0.3333, 0.07], ["C", 0.5, 0.6667, 0.07], ["C", 0.5, 0.1667, 0.07], ["C", 0.6667, 0.5, 0.07], ["C", 0.8333, 0.8333, 0.07], ["C", 0.6667, 1.0, 0.07], ["C", 0.8333, 0.3333, 0.07], ["C", 0.0, 0.6667, 0.07], ["C", 0.0, 0.1667, 0.07], ["Si", 0.1667, 0.5, 0.1123], ["Si", 0.3333, 0.8333, 0.1123], ["Si", 0.1667, 1.0, 0.1123], ["Si", 0.3333, 0.3333, 0.1123], ["Si", 0.5, 0.6667, 0.1123], ["Si", 0.5, 0.1667, 0.1123], ["Si", 0.6667, 0.5, 0.1123], ["Si", 0.8333, 0.8333, 0.1123], ["Si", 0.6667, 1.0, 0.1123], ["Si", 0.8333, 0.3333, 0.1123], ["Si", 0.0, 0.6667, 0.1123], ["Si", 0.0, 0.1667, 0.1123], ["C", 0.1667, 0.6667, 0.1263], ["C", 0.3333, 0.0, 0.1263], ["C", 0.1667, 0.1667, 0.1263], ["C", 0.3333, 0.5, 0.1263], ["C", 0.5, 0.8333, 0.1263], ["C", 0.5, 0.3333, 0.1263], ["C", 0.6667, 0.6667, 0.1263], ["C", 0.8333, 0.0, 0.1263], ["C", 0.6667, 0.1667, 0.1263], ["C", 0.8333, 0.5, 0.1263], ["C", 0.0, 0.8333, 0.1263], ["C", 0.0, 0.3333, 0.1263], ["Si", 0.1667, 0.6667, 0.1684], ["Si", 0.3333, 0.0, 0.1684], ["Si", 0.1667, 0.1667, 0.1684], ["Si", 0.3333, 0.5, 0.1684], ["Si", 0.5, 0.8333, 0.1684], ["Si", 0.5, 0.3333, 0.1684], ["Si", 0.6667, 0.6667, 0.1684], ["Si", 0.8333, 0.0, 0.1684], ["Si", 0.6667, 0.1667, 0.1684], ["Si", 0.8333, 0.5, 0.1684], ["Si", 0.0, 0.8333, 0.1684], ["Si", 0.0, 0.3333, 0.1684], ["C", 1.0, 0.5, 0.1823], ["C", 0.1667, 0.8333, 0.1823], ["C", 0.0, 0.0, 0.1823], ["C", 0.1667, 0.3333, 0.1823], ["C", 0.3333, 0.6667, 0.1823], ["C", 0.3333, 0.1667, 0.1823], ["C", 0.5, 0.5, 0.1823], ["C", 0.6667, 0.8333, 0.1823], ["C", 0.5, 1.0, 0.1823], ["C", 0.6667, 0.3333, 0.1823], ["C", 0.8333, 0.6667, 0.1823], ["C", 0.8333, 0.1667, 0.1823], ["Si", 1.0, 0.5, 0.2245], ["Si", 0.1667, 0.8333, 0.2245], ["Si", 0.0, 0.0, 0.2245], ["Si", 0.1667, 0.3333, 0.2245], ["Si", 0.3333, 0.6667, 0.2245], ["Si", 0.3333, 0.1667, 0.2245], ["Si", 0.5, 0.5, 0.2245], ["Si", 0.6667, 0.8333, 0.2245], ["Si", 0.5, 1.0, 0.2245], ["Si", 0.6667, 0.3333, 0.2245], ["Si", 0.8333, 0.6667, 0.2245], ["Si", 0.8333, 0.1667, 0.2245], ["C", 0.1667, 0.6667, 0.2386], ["C", 0.3333, 0.0, 0.2386], ["C", 0.1667, 0.1667, 0.2386], ["C", 0.3333, 0.5, 0.2386], ["C", 0.5, 0.8333, 0.2386], ["C", 0.5, 0.3333, 0.2386], ["C", 0.6667, 0.6667, 0.2386], ["C", 0.8333, 0.0, 0.2386], ["C", 0.6667, 0.1667, 0.2386], ["C", 0.8333, 0.5, 0.2386], ["C", 0.0, 0.8333, 0.2386], ["C", 0.0, 0.3333, 0.2386], ["H", 0.1667, 0.6667, 0.2625], ["H", 0.3333, 0.0, 0.2625], ["H", 0.1667, 0.1667, 0.2625], ["H", 0.3333, 0.5, 0.2625], ["H", 0.5, 0.8333, 0.2625], ["H", 0.5, 0.3333, 0.2625], ["H", 0.6667, 0.6667, 0.2625], ["H", 0.8333, 0.0, 0.2625], ["H", 0.6667, 0.1667, 0.2625], ["H", 0.8333, 0.5, 0.2625], ["H", 0.0, 0.8333, 0.2625], ["H", 0.0, 0.3333, 0.2625], ["Ga", 0.1699, 0.9984, 0.9359], ["O", 0.5201, 0.7165, 0.6973], ["O", 0.5088, 0.1218, 0.7182], ["O", 0.1551, 0.1173, 0.9038], ["O", 0.3697, 0.6692, 0.9622], ["O", 0.0656, 0.44, 0.8685], ["Ga", 0.2447, 0.2042, 0.6729], ["Al", 0.0424, 0.8702, 0.6715], ["O", 0.8416, 0.5113, 0.9095], ["Al", 0.8171, 0.8099, 0.7791], ["Al", 0.1428, 0.3302, 0.8471], ["O", 0.719, 0.601, 0.7864], ["O", 0.4601, 0.3178, 0.8132], ["Ga", 0.1404, 0.6155, 0.8163], ["O", 0.143, 0.8358, 0.9622], ["O", 0.5896, 0.9199, 0.7609], ["O", 0.8614, 0.1914, 0.7995], ["Al", 0.3161, 0.2024, 0.8806], ["Al", 0.7269, 0.9947, 0.7924], ["O", 0.8212, 0.1606, 0.9647], ["Al", 0.513, 0.7472, 0.8931], ["O", 0.3125, 0.8187, 0.6928], ["Al", 0.9913, 0.6873, 0.9357], ["Al", 0.7224, 0.7626, 0.8456], ["Al", 0.9719, 0.0222, 0.8851], ["Ga", 0.9596, 0.5076, 0.7166], ["O", 0.5371, 0.9053, 0.9124], ["Ga", 0.8247, 0.5279, 0.6645], ["O", 0.1154, 0.2847, 0.7532], ["O", 0.1468, 0.7242, 0.8484], ["O", 0.0029, 0.9963, 0.648], ["Al", 0.8545, 0.994, 0.6728], ["O", 0.5025, 0.3434, 0.7498], ["O", 0.1455, 0.728, 0.9101], ["O", 0.8996, 0.2651, 0.9149], ["Al", 0.7869, 0.1823, 0.6882], ["O", 0.175, 0.3062, 0.6499], ["Al", 0.9697, 0.1786, 0.9432], ["O", 0.5133, 0.99, 0.6483], ["O", 0.3093, 0.708, 0.792], ["O", 0.7281, 0.8389, 0.8092], ["O", 0.2594, 0.2957, 0.7087], ["O", 0.1942, 0.0054, 0.6942], ["O", 0.4931, 0.0078, 0.965], ["O", 0.5011, 0.5055, 0.6468], ["O", 0.2885, 0.9479, 0.8049], ["O", 0.6386, 0.1965, 0.9187], ["Ga", 0.4211, 0.9024, 0.7816], ["Al", 0.7053, 0.0736, 0.9123], ["Al", 0.8424, 0.8511, 0.9427], ["O", 0.3069, 0.3524, 0.8619], ["Ga", 0.8052, 0.3589, 0.9371], ["O", 0.7053, 0.5673, 0.6927], ["Ga", 0.634, 0.8511, 0.7274], ["O", 0.7847, 0.3274, 0.7094], ["Al", 0.517, 0.6519, 0.9495], ["O", 0.9633, 0.527, 0.7991], ["O", 0.7238, 0.0992, 0.8721], ["O", 0.5765, 0.9955, 0.8124], ["O", 0.8427, 0.6898, 0.9624], ["O", 0.1355, 0.2122, 0.8144], ["O", 0.689, 0.9878, 0.6959], ["O", 0.2541, 0.0789, 0.8487], ["O", 0.9898, 0.0104, 0.9638], ["Al", 0.4904, 0.1449, 0.9442], ["O", 0.8858, 0.6008, 0.7384], ["O", 0.3328, 0.1531, 0.9624], ["Al", 0.4899, 0.4378, 0.8465], ["O", 0.3876, 0.4717, 0.7671], ["O", 0.8523, 0.69, 0.6444], ["O", 0.8222, 0.14, 0.6499], ["O", 0.8929, 0.8612, 0.6937], ["Al", 0.2626, 0.9182, 0.8438], ["O", 0.3436, 0.0271, 0.9161], ["Ga", 0.1685, 0.9322, 0.772], ["O", 0.5027, 0.4985, 0.9652], ["Ga", 0.4771, 0.839, 0.6728], ["O", 0.1067, 0.4806, 0.7088], ["O", 0.5914, 0.8105, 0.8585], ["O", 0.7343, 0.3536, 0.7722], ["Ga", 0.7159, 0.4453, 0.877], ["O", 0.3301, 0.6821, 0.8895], ["O", 0.1284, 0.3065, 0.9616], ["Al", 0.1, 0.3131, 0.7148], ["O", 0.151, 0.8247, 0.6462], ["O", 0.9804, 0.8456, 0.9201], ["O", 0.7008, 0.3523, 0.6481], ["O", 0.7331, 0.7622, 0.7421], ["O", 0.6471, 0.3182, 0.9645], ["O", 0.511, 0.3219, 0.8764], ["Al", 0.2784, 0.1719, 0.8128], ["O", 0.3201, 0.6793, 0.6479], ["Al", 0.1486, 0.6169, 0.8816], ["Al", 0.351, 0.8658, 0.9051], ["Ga", 0.6113, 0.6475, 0.6716], ["O", 0.6888, 0.8321, 0.6488], ["O", 0.179, 0.4661, 0.8186], ["O", 0.0112, 0.5246, 0.6478], ["Ga", 0.812, 0.3306, 0.8085], ["O", 0.888, 0.8777, 0.8615], ["O", 0.2377, 0.1306, 0.7723], ["O", 0.4955, 0.5661, 0.8193], ["Al", 0.3067, 0.2978, 0.748], ["O", 0.0031, 0.6684, 0.6892], ["O", 0.2925, 0.903, 0.7489], ["O", 0.8529, 0.0098, 0.918], ["O", 0.6781, 0.5751, 0.8551], ["O", 0.8875, 0.005, 0.7718], ["O", 0.3493, 0.1687, 0.6469], ["Al", 0.1673, 0.6832, 0.668], ["O", 0.996, 0.1824, 0.8656], ["O", 0.9477, 0.1699, 0.6974], ["O", 0.4072, 0.9385, 0.865], ["O", 0.5868, 0.6688, 0.9141], ["O", 0.6788, 0.8184, 0.9643], ["O", 0.9802, 0.7958, 0.7794], ["Al", 0.5359, 0.4586, 0.7844], ["Al", 0.5771, 0.9691, 0.8517], ["Al", 0.8232, 0.7045, 0.7172], ["O", 0.9694, 0.5122, 0.96], ["Al", 0.6199, 0.2796, 0.738], ["O", 0.7956, 0.3542, 0.8498], ["Al", 0.8624, 0.5774, 0.7769], ["Al", 0.8932, 0.2727, 0.8738], ["Ga", 0.3509, 0.56, 0.7977], ["Al", 0.0167, 0.181, 0.784], ["Al", 0.3343, 0.9774, 0.7114]]}, "definitions": "The barrier for holes is the channel's valence edge less the insulator's, and that for electrons is the insulator's conduction edge less the channel's. By our own rule, the glass's valence edge passes over one filled level for every 20 anions, which in oxides usually puts it 0.2 to 0.7 eV under the highest, and with nitrogen can put it further. Its conduction edge passes over up to as many empty levels that are spread over fewer than ten atoms.", "run_times": ["r²SCAN and HSE06 on the channel's crystal (8 atoms): 8 s on 16 vCPUs (Intel Xeon).", "melt, quench and vibrations of the glass with PET-MAD, 6 runs (125 atoms): 1,809 to 3,033 s each on 4 vCPUs (AMD EPYC, Intel Xeon).", "r²SCAN relaxation of the glass in the DFT code, 6 runs (125 atoms): 130 to 569 s each on 16 vCPUs (AMD EPYC).", "levels of the glass in the DFT code, once with HSE06 and twice with dielectric-dependent PBE0, 6 runs (125 atoms): 205 to 572 s each on 16 vCPUs (AMD EPYC, Intel Xeon).", "melt and quench of the insulator on the channel with PET-MAD, 10 runs (295 atoms): 1,167 to 4,394 s each on 16 vCPUs (AMD EPYC).", "r²SCAN relaxation of the stack in the DFT code, 10 runs (391 atoms): 156 to 462 s each on 16 vCPUs (AMD EPYC, Intel Xeon)."]}